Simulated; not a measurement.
{"formula": "Tl2AgBiBr6", "space_group": "P2_1/c", "property": "relaxed structure and formation energy", "method": {"name": "r²SCAN+rVV10", "program": "dft"}, "notes": ["A learned potential took the relaxation's first steps, and DFT finished it. No distortion of lower symmetry was looked for, except any that an order of spins or orbitals brings, so the crystal may be unstable against one.", "The values with spin–orbit coupling rest on a further run, with no atom moved. All the others leave it out. In our tests on four compounds of Pb, formation energies lay 0.12 eV per atom below measured enthalpies on average without the coupling, and 0.03 below with it.", "The hull is built from a list of measured and predicted phases of these elements, in the same method. Most of those were relaxed by a learned potential and then loosely by DFT, which in a few left the potential's cell as it was.", "In our tests the cohesive energies of 22 transition metals missed by 0.4 eV per atom on average, and a compound carries its elements' errors in proportion.", "Without spin–orbit coupling, which lowers free atoms of Tl, Pb, Bi and Po, the cohesive energy is too high.", "A label such as Br1 counts that element's sites, in the structure's order.", "Our list of phases has no other structure of this formula, so none was compared.", "r²SCAN+rVV10 puts Cu's and Ag's filled d levels too high, so such a compound's gap is typically 1 to 2 eV too narrow, and can close.", "With spin–orbit coupling a gap in r²SCAN+rVV10 is usually too narrow, so it needn't be nearer the real one than the gap without."], "structure": {"cell": {"a": 7.237, "b": 8.065, "c": 12.954, "beta": 122.83}, "sites": [["Tl", "4e", 0.2056, 0.0971, 0.7491], ["Ag", "2a", 0, 0, 0], ["Bi", "2d", 0.5, 0, 0.5], ["Br", "4e", 0.1233, 0.1864, 0.4521], ["Br", "4e", 0.2792, 0.6873, 0.4544], ["Br", "4e", 0.353, 0.0163, 0.246]], "relaxed_in": "r²SCAN+rVV10", "before_relaxation": {"source": "a calculated one from the Alexandria database", "space_group": "P2_1/c", "cell": {"a": 7.641, "b": 8.125, "c": 13.357, "beta": 124.34}, "sites": [["Tl", "4e", 0.2199, 0.0835, 0.749], ["Ag", "2a", 0, 0, 0], ["Bi", "2d", 0.5, 0, 0.5], ["Br", "4e", 0.1416, 0.1952, 0.45], ["Br", "4e", 0.2619, 0.6982, 0.4526], ["Br", "4e", 0.3493, 0.0207, 0.247]]}}, "values": {"formation_energy_eV_per_atom": -0.815, "energy_above_hull_meV_per_atom": 12, "cohesive_energy_eV_per_atom": 2.75, "band_gap_eV": 2.13, "gap_is_direct": false, "least_direct_gap_eV": 2.63, "density_g_per_cm3": 6.3, "volume_Å3_per_atom": 31.77, "magnetic_order": "none", "formation_energy_with_spin_orbit_eV_per_atom": -0.743, "band_gap_with_spin_orbit_eV": 1.62, "least_direct_gap_with_spin_orbit_eV": 1.72, "dimensions_of_bonding": 3, "is_polar": false, "nearest_neighbours_Å": {"Ag–Br": 2.81, "Bi–Br": 2.86, "Tl–Br": 3.29}, "neighbours": {"Tl": "8 Br at 3.29 to 3.70 Å [1 more Br at 4.18 Å]", "Ag": "6 Br (2 at 2.81, 2 at 2.83 and 2 at 2.86 Å) [AgBr₆ octahedron, angles 85 to 95°]", "Bi": "6 Br (2 at 2.86 and 4 at 2.87 Å) [BiBr₆ octahedron, angles 87 to 93°]", "Br1": "1 Ag at 2.86 Å, 1 Bi at 2.87 Å (Ag–Br–Bi 142°) and 3 Tl (1 at 3.31, 1 at 3.47 and 1 at 3.63 Å)", "Br2": "1 Ag at 2.83 Å, 1 Bi at 2.87 Å (Ag–Br–Bi 144°) and 3 Tl (1 at 3.33, 1 at 3.50 and 1 at 3.70 Å)", "Br3": "1 Ag at 2.81 Å, 1 Bi at 2.86 Å (Ag–Br–Bi 148°) and 2 Tl at 3.29 and 3.30 Å"}, "lowest_mixture_of_other_formulas": [{"formula": "Tl2BiBr5", "space_group": "Pnma", "share_of_atoms": 0.8, "formation_energy_eV_per_atom": -0.925, "structure_is_by_analogy": true}, {"formula": "AgBr", "space_group": "Fm-3m", "share_of_atoms": 0.2, "formation_energy_eV_per_atom": -0.436, "structure_is_from": "the Materials Project"}], "energy_above_that_mixture_meV_per_atom": 12}, "notes_on_the_results": {"notes": ["Through its 8 Br, Tl shares faces with 1 Ag and 1 Bi, edges with 4 Tl, 2 Ag and 2 Bi, and corners with 6 Tl, 1 Ag and 1 Bi. Through its 6 Br, Ag shares faces with 2 Tl, edges with 4 Tl, and corners with 2 Tl and 6 Bi. Through its 6 Br, Bi shares faces with 2 Tl, edges with 4 Tl, and corners with 2 Tl and 6 Ag.", "The formation energy is relative to hcp Tl, fcc Ag, rhombohedral Bi and solid Br₂.", "No moments survive from a start with parallel spins.", "The band gap is indirect, from Γ to the zone-boundary point k = (0.5, 0, 0). The least direct gap lies at the zone-boundary point k = (0.5, 0, 0). Here k is in the reciprocal axes of the conventional cell."], "on_the_method": {"known_error": "On compounds with a large volume per atom in our tests, it missed measured formation enthalpies by 0.06 eV per atom and volumes by 1.7% on average. Its competing phases and elements may have used any of our builds. Put on one zero, their energies agreed within 0.13 meV per atom in nine of ten, but about one magnetic run in fifty ended in another state."}}, "run_times": {"relaxation_and_ground_state": ["The learned potential PET-MAD, first guess at the structure, which DFT may not use (20 atoms): 9 s on 4 vCPUs (AMD EPYC).", "r²SCAN+rVV10 single point (20 atoms, 18 k-points, spin-polarised): 15 s on 16 vCPUs (Intel Xeon).", "r²SCAN+rVV10 single point (20 atoms, 12 k-points): 20 s on 4 vCPUs (Intel Xeon).", "r²SCAN+rVV10 relaxation, 2 runs (20 atoms): 7 s (18 k-points, 6 steps) and 22 s (72 k-points, 2 steps) on 16 vCPUs.", "r²SCAN+rVV10 single point with band energies, 2 runs (20 atoms, 24 k-points): 19 s (bands at 69 k-points) and 21 s (bands at 34 k-points) on 16 vCPUs (Intel Xeon).", "r²SCAN+rVV10+SOC single point with band energies, 2 runs (20 atoms, 12 k-points): 19 s (bands at 11 k-points) and 41 s (with a search for the band edges over many further k-points) on 16 vCPUs (Intel Xeon).", "Together these used 40 vCPU-minutes."]}}